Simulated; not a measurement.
{"formula": "Ba2CuWO6", "space_group": "I4/mmm", "property": "magnetic ground state among collinear orders", "method": {"name": "r²SCAN", "program": "dft", "known_error": "On insulators without a U in our tests, it told rightly whether a magnet has a net moment or is an antiferromagnet in 124 of 135, missed measured ordered moments by 0.4 μB on average, and gave an order to 9 of 22 that really have none. Its competing phases and elements may have used one too. Put on one zero, their energies agreed within 0.13 meV per atom in nine of ten, but about one magnetic run in fifty ended in another state."}, "notes": ["The moments are spins alone, and a site's is that within a sphere whose radius is about 0.4 of its atom's shortest bond.", "A label such as O2 counts that element's sites, in the structure's order.", "The values with spin–orbit coupling rest on a further run, with no atom moved and the spins started along c. All the others leave it out.", "A measured crystal that otherwise matches it is reported with a distortion to a lower symmetry, which the calculated one lacks."], "caution": "Some of these results are doubtful; see the notes after them.", "values": {"magnetic_order": "antiferromagnetic", "kind_of_order_is_decided_in_this_method": true, "net_moment_μB_per_formula_unit": 0.0, "site_moments_μB": {"Cu": [0.68, -0.68], "O2": [0.05, -0.05]}, "with_spin_orbit": {"sizes_of_spin_moments_μB": {"Cu": 0.68}}, "without_it_on_the_same_k_points": {"sizes_of_spin_moments_μB": {"Cu": 0.68}}, "list_of_orders": [{"order": "the ground state's order (spins opposed in half of the Cu–Cu pairs at 5.54 Å and half at 5.88 Å)", "energy_meV_per_magnetic_atom": -33}, {"order": "spins opposed in all of the Cu–Cu pairs at 5.54 Å and half at 5.88 Å", "energy_meV_per_magnetic_atom": -0.4}, {"order": "parallel spins", "energy_meV_per_magnetic_atom": 0}, {"order": "spins opposed in none of the Cu–Cu pairs at 5.54 Å and all at 5.88 Å", "energy_meV_per_magnetic_atom": 0.1}]}, "structure": {"cell": {"a": 5.539, "c": 8.792}, "sites": [["Ba", "4d", 0, 0.5, 0.25], ["Cu", "2a", 0, 0, 0], ["W", "2b", 0, 0, 0.5], ["O", "4e", 0, 0, 0.2824], ["O", "8h", 0.2535, 0.2535, 0]], "relaxed_in": "r²SCAN", "starting_structure": "a measured one from the Crystallography Open Database"}, "measured": ["The measured magnetic order is antiferromagnetic, in a columnar pattern, k = (0, 1/2, 1/2), at low temperature, for the crystal whose published structure has space group I4/m (quoted by Mustonen et al., arXiv:1812.05619, 2018).", "A real order can be non-collinear, or repeat over a longer distance than any of the few arrangements that are calculated."], "ground_state": {"method": "r²SCAN", "program": "dft", "energy_above_hull_meV_per_atom": 12}, "notes_on_the_results": {"notes": ["By their coarse meshes of k-points, the list's energies can be several meV off.", "The crystal's relaxation began in space group I4/m with 10 atoms in the primitive cell, and ended within 0.03 Å of the higher symmetry of space group I4/mmm.", "Spins are opposed in half of the Cu–Cu pairs at 5.54 Å and in half at 5.89 Å. The spins form alternating (101) layers, 4.7 Å apart.", "This is the lowest state found from five collinear starts. The list's distances and energies, per Cu, are from rougher runs with fewer k-points, on the structure relaxed from parallel spins. With the two compared states relaxed and with the full k-points, this state lies 33 meV per Cu below parallel spins. The list leaves out the state without moments, which lies at +318.", "Without a U, the gap in r²SCAN of a compound with moments on an open d shell can be several times too narrow."]}}